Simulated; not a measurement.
{"material": "amorphous Zn₈₀Al₂₀ oxide", "nominal_atomic_percent": {"Al": 9.52, "O": 52.38, "Zn": 38.1}, "how_its_cells_were_made": "The learned potential PET-MAD-S 1.6 cooled 6 melts of about 104 atoms (starting temperature 2800 to 3100 K) at 63 to 69 K/ps, with its pressure corrected to DFT's, to 45% of their starting temperature, and then to 300 K in a few ps. VASP, in r²SCAN+rVV10 without spin, then relaxed each glass's atoms and volume at 0 K. Springs kept the hot anions from pairing. So fast a quench leaves more disorder than a real glass has, and the composition may really crystallise or unmix.", "cell": "Number 1 of 6. One cell's values scatter about the glass's.", "atoms_in_the_cell": {"Al": 10, "O": 54, "Zn": 39}, "structure": {"method": "A learned potential's quench, last relaxed in r²SCAN+rVV10 by our DFT code.", "cubic_cell_side_angstrom": 10.761, "positions_angstrom": {"Al": [[8.78, 10.06, 7.14], [2.1, 4.38, 3.49], [6.37, 2.27, 5.4], [6.53, 6.2, 1.01], [0.79, 10.5, 0.16], [1.79, 3.54, 6.59], [7.17, 9.04, 2.35], [6.04, 6.14, 8.84], [1.19, 7.21, 9.17], [8.31, 7.03, 7.1]], "O": [[8.74, 9.22, 3.22], [4.42, 1.26, 8.5], [7.89, 10.2, 5.66], [7.16, 7.41, 8.34], [6.76, 7.31, 2.35], [4.91, 6.26, 7.46], [4.15, 0.42, 0.96], [0.93, 8.84, 9.72], [5.11, 5.28, 1.65], [2.19, 10.2, 6.75], [3.51, 8.14, 1.67], [5.0, 1.12, 5.39], [5.04, 9.15, 6.52], [10.61, 6.13, 9.28], [10.25, 0.31, 7.33], [9.23, 3.19, 9.09], [7.03, 2.29, 7.0], [7.97, 5.26, 0.68], [5.62, 6.85, 10.39], [10.4, 6.71, 4.7], [3.58, 3.31, 10.7], [4.22, 9.03, 9.09], [8.6, 5.31, 7.16], [2.88, 10.56, 3.77], [2.62, 6.42, 10.04], [7.55, 10.26, 8.45], [7.29, 10.28, 1.04], [7.49, 7.21, 5.51], [5.84, 9.73, 3.26], [0.79, 9.33, 1.56], [6.96, 1.88, 10.29], [5.63, 3.77, 4.86], [4.99, 6.33, 4.49], [10.63, 0.76, 4.08], [9.09, 2.52, 1.56], [0.43, 3.95, 3.29], [1.13, 1.16, 1.41], [8.56, 8.06, 0.36], [3.31, 4.02, 7.46], [7.55, 1.83, 4.19], [3.19, 3.04, 2.98], [9.42, 8.4, 6.99], [0.28, 4.5, 6.44], [6.32, 4.46, 9.2], [2.5, 5.7, 2.37], [1.13, 2.87, 8.24], [2.19, 2.02, 5.78], [2.45, 4.85, 5.16], [9.92, 0.19, 10.26], [6.12, 2.78, 1.82], [1.95, 7.14, 7.5], [10.64, 6.68, 1.58], [1.86, 0.52, 9.69], [8.4, 4.83, 3.76]], "Zn": [[6.41, 1.31, 8.53], [10.11, 5.54, 2.98], [10.47, 4.48, 8.32], [4.37, 4.84, 5.86], [1.18, 10.57, 2.99], [3.27, 8.67, 7.28], [7.68, 3.79, 7.94], [8.75, 0.36, 4.19], [10.43, 1.66, 8.84], [0.81, 0.64, 5.79], [3.28, 5.07, 0.67], [8.54, 0.99, 0.58], [6.01, 9.04, 8.26], [8.32, 3.53, 10.74], [2.92, 2.59, 8.98], [10.74, 2.26, 2.56], [9.12, 8.22, 4.86], [1.11, 6.29, 5.88], [5.98, 10.18, 5.11], [5.05, 3.82, 3.01], [2.9, 1.95, 1.24], [9.42, 6.37, 10.74], [5.56, 7.43, 5.93], [3.74, 10.76, 9.86], [9.82, 8.48, 1.76], [9.43, 4.9, 5.42], [1.65, 7.44, 1.68], [6.92, 6.07, 3.99], [4.25, 6.76, 2.82], [8.33, 9.52, 10.04], [5.6, 3.37, 10.68], [1.02, 10.09, 8.26], [3.64, 0.78, 6.8], [7.8, 3.19, 2.86], [3.4, 1.56, 4.25], [3.23, 5.71, 8.29], [4.0, 7.88, 10.59], [4.07, 9.85, 2.48], [5.98, 0.96, 1.21]]}}, "density": {"method": "The volume that VASP's r²SCAN+rVV10 gave after the learned potential's quench.", "known_error": "It was 4% from the measured density (root mean square) in 45 oxide glasses and dense films.", "g_per_cm3": 4.91}, "thermal_conductivity": {"method": "Calculated by the harmonic theory of Allen and Feldman, in r²SCAN+rVV10 without spin, by our plane-wave PAW DFT code. That relaxed the cell's atoms again at its volume, to 0.003 eV/Å, and found its force constants by perturbation theory, at 500 eV and Γ. They were interpolated to 4×4×4 wavevectors, with the long-ranged forces of the Born charges. A mode's diffusivity sums its couplings to the others by the heat flux, and we gave that sum's delta function a Gaussian's standard deviation of 1.1 meV, which is four spacings of the lower half of the modes. The modes have Bose–Einstein statistics, and the structure is frozen at every temperature. Anharmonicity, the long free paths of sound waves, any electrons' heat and a film's interfaces are left out.", "known_error": "It usually reads low, and it failed its check on films. For about 55 bulk oxide glasses at room temperature, it gave a median 0.8 of the measured value, and 0.65 to 1.1 for eight in ten. About a quarter of those were measured as diffusivities, which we multiplied by our own heat capacities. For 19 oxide and nitride films the median was 0.8 too, but that range was 0.5 to 1.6, and it predicted the changes between one laboratory's films no better than assuming none. In–Zn and In–Ga–Zn oxides read 0.45 to 0.75, and no oxide of Hf or Zr could be checked. Other temperatures are nearly unchecked, and the cold values can be much lower still, as Si₃N₄'s was at 100 K.", "at_300_k_w_per_m_k": 0.755, "along_x_y_and_z_at_300_k_w_per_m_k": [0.717, 0.769, 0.779], "by_temperature_w_per_m_k": {"100 K": 0.447, "150 K": 0.573, "200 K": 0.657, "250 K": 0.715, "300 K": 0.755, "400 K": 0.804, "500 K": 0.831, "600 K": 0.847}}, "dielectric_response": {"method": "Perturbation theory in r²SCAN+rVV10 by our DFT code, on a shifted 2×2×2 mesh, with the ions' part from the harmonic modes at Γ. One soft mode can dominate that part in a cell.", "known_error": "These weren't themselves checked against measurements. In 356 oxide cells both constants were a median 2% above those of a method in VASP, whose static constant erred by about 25% against measured oxides. That one was 1.6 to 1.8 times too high for five of nine films with much La or Zr, and only 0.4 to 0.6 of the four highest measured constants, those of Nb₂O₅, SrTa₂O₆, LaLuO₃ and a bismuth borate.", "electronic_dielectric_constant": 3.69, "static_dielectric_constant": 10.8, "mean_born_charges_e": {"Al": 2.67, "O": -1.98, "Zn": 2.05}}, "run_times": ["r²SCAN+rVV10 relaxation, perturbation theory with a field and Allen–Feldman sums in our DFT code (103 atoms): 536 s on 16 vCPUs (AMD EPYC)."]}